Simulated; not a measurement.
{"formula": "PtAg2Au2", "space_group": "P-1", "property": "Mössbauer parameters", "of": {"nucleus": "197Au"}, "method": {"name": "r²SCAN", "program": "dft", "known_error": "Those of linear gold(I) were 11 to 38% too small, and those of square-planar gold(III) up to 1.9 mm/s off, most of all where the measured one is near zero."}, "notes": ["Spin–orbit coupling is left out, which can move the gradients at and beside Pt and Au. In our tests it moved some heavy elements' by next to nothing, and Bi's in Bi₂Se₃ by over half."], "values": {"sites": {"Au1": {"isomer_shift_mm_per_s": null, "quadrupole_splitting_mm_per_s": -0.9, "Vzz_1e21_V_per_m2": -8.04, "asymmetry": 0.57, "Vzz_axis": "at 37° to its shortest bond (to Pt)"}, "Au2": {"isomer_shift_mm_per_s": null, "quadrupole_splitting_mm_per_s": -0.63, "Vzz_1e21_V_per_m2": -5.49, "asymmetry": 0.69, "Vzz_axis": "at 75° to its shortest bond (to Ag)"}}}, "structure": {"cell": {"a": 5, "b": 5.534, "c": 6.851, "alpha": 105.25, "beta": 110.86, "gamma": 91.19}, "sites": [["Pt", "2i", 0.0104, 0.443, 0.1874], ["Ag", "2i", 0.387, 0.3481, 0.6014], ["Ag", "2i", 0.4141, 0.2484, 0.9979], ["Au", "2i", 0.183, 0.9489, 0.2023], ["Au", "2i", 0.2053, 0.8302, 0.5921]], "relaxed_in": "r²SCAN", "starting_structure": "a calculated one from the Alexandria database"}, "ground_state": {"method": "r²SCAN", "program": "dft", "energy_above_hull_meV_per_atom": 35, "magnetic_order": "none"}, "notes_on_the_results": {"notes": ["The parameters are for atoms at rest. Velocities are for the γ ray of 77.3 keV. The splitting has the sign of eQVzz, for the ground level's tabulated quadrupole moment Q of +547 mb (Stone, IAEA, INDC(NDS)-0833, 2021). A site's number counts its element's sites in the structure's order.", "At Au1 the isomer shift comes out as +0.16 mm/s.", "At Au2 the isomer shift comes out as +0.35 mm/s.", "By Löwdin's projections in the DFT code, Au1's d orbitals hold 9.76 electrons, and dxy + dx²−y² − (dxz + dyz)/2 − dz² is +0.01, with z along the axis of Vzz; Au2's d orbitals hold 9.78 electrons, and dxy + dx²−y² − (dxz + dyz)/2 − dz² is +0.01, with z along the axis of Vzz. These counts move charge from anions to cations, so they compare only between sites with like neighbours, and to about 0.03 electron. A positive imbalance makes Vzz more positive, but uneven p orbitals, which aren't counted, often outweigh it.", "The isomer shift is against a source in Pt, from the density at the nucleus by a straight line that is fitted to the measured shifts of 12 sites. It misses those by nearly a fifth of their range, so the shift isn't given as a value."]}, "run_times": {"this_property": ["r²SCAN single point with electric field gradients (10 atoms, 2,496 k-points): 3.7 min on 16 vCPUs (Intel Xeon).", "r²SCAN single point with electric field gradients on a coarser k-mesh as a check (10 atoms, 1,188 k-points): 2.0 min on 16 vCPUs (Intel Xeon).", "r²SCAN single point (10 atoms, 560 k-points): 28 s on 16 vCPUs (AMD EPYC).", "Together these used 98 vCPU-minutes."]}}